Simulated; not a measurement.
{"formula": "Sc3GaO6", "space_group": "Cmc2_1", "property": "electric field gradients and quadrupole couplings", "method": {"name": "r²SCAN", "program": "dft", "known_error": "In our tests on 74 crystals, 83 quadrupole couplings of various elements lay typically 10% from the measured ones, and within 25% four times in five, though small ones can be far off."}, "notes": ["The gradients are for atoms at rest. Vzz is the tensor's principal value of largest size. A coupling is the size of eQVzz/h, for the isotope's tabulated quadrupole moment Q (Stone, IAEA, INDC(NDS)-0833, 2021). A site's number counts its element's sites in the structure's order.", "The remaining notes are on the crystal's structure and ground state.", "The gap in r²SCAN is typically 20 to 30% too narrow, by our tests."], "caution": "The crystal's structure or ground state is in some doubt; see the notes after the results.", "structure": {"cell": {"a": 8.285, "b": 10.42, "c": 5.117}, "sites": [["Sc", "4a", 0, 0.0995, 0], ["Sc", "8b", 0.1929, 0.3967, 0.0573], ["Ga", "4a", 0, 0.3038, 0.5798], ["O", "4a", 0, 0.2844, 0.227], ["O", "4a", 0, 0.4625, 0.7453], ["O", "8b", 0.1617, 0.0236, 0.2779], ["O", "8b", 0.1639, 0.2288, 0.7737]], "relaxed_in": "r²SCAN", "starting_structure": "a calculated one from the Alexandria database"}, "values": {"sites": {"Sc1": {"Vzz_1e21_V_per_m2": 1.4, "asymmetry": 0.04, "isotope": "45Sc", "quadrupole_coupling_size_MHz": 7.45, "highest_NQR_line_MHz": 1.6}, "Sc2": {"Vzz_1e21_V_per_m2": -4.14, "asymmetry": 0.76, "isotope": "45Sc", "quadrupole_coupling_size_MHz": 22.0, "highest_NQR_line_MHz": 4.42}, "Ga": {"Vzz_1e21_V_per_m2": -6.06, "asymmetry": 0.24, "Vzz_axis": "towards a neighbouring O", "isotope": "69Ga", "quadrupole_coupling_size_MHz": 25.0, "highest_NQR_line_MHz": 12.6}, "O1": {"Vzz_1e21_V_per_m2": 7.71, "asymmetry": 0.15, "isotope": "17O", "quadrupole_coupling_size_MHz": 4.78, "highest_NQR_line_MHz": 1.43}, "O2": {"Vzz_1e21_V_per_m2": 3.37, "asymmetry": 0.23, "isotope": "17O", "quadrupole_coupling_size_MHz": 2.09, "highest_NQR_line_MHz": 0.619}, "O3": {"Vzz_1e21_V_per_m2": -0.86, "asymmetry": 0.77, "isotope": "17O", "quadrupole_coupling_size_MHz": 0.534, "highest_NQR_line_MHz": 0.147}, "O4": {"Vzz_1e21_V_per_m2": 4.91, "asymmetry": 0.5, "isotope": "17O", "quadrupole_coupling_size_MHz": 3.04, "highest_NQR_line_MHz": 0.873}}}, "ground_state": {"method": "r²SCAN", "program": "dft", "energy_above_hull_meV_per_atom": 61, "magnetic_order": "none"}, "notes_on_the_results": {"notes": ["By Löwdin's projections, Ga's p orbital along the axis of Vzz holds 0.49 electrons, and the two across it 0.45 each on average. These counts move charge from anions to cations, so they compare only between sites with like neighbours, and to about 0.03 electron. In our tests an imbalance of under 0.2 electron followed the gradient poorly.", "The remaining notes are on the crystal's structure and ground state.", "Another structure of this formula, one from Alexandria in space group R-3, lies 50 meV per atom below the crystal."]}, "run_times": {"this_property": ["r²SCAN single point with electric field gradients (20 atoms, 192 k-points): 24 s on 4 vCPUs (AMD EPYC).", "r²SCAN single point (20 atoms, 192 k-points): 40 s on 4 vCPUs (AMD EPYC).", "Together these used 4.3 vCPU-minutes."]}}